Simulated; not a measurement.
{"formula": "AgVO3", "space_group": "Cm", "property": "point defect", "of": {"defect": "C on O's site", "site": ["O", "2a", 0.4279, 0, 0.8517]}, "method": {"name": "HSE06 supercell at one k-point, with the atoms held where r²SCAN left them after a search in PBEsol, and corrected for its size", "program": "VASP 6.6.1, with our DFT code for the band gap and the permittivities, and pydefect 0.10.1 for the correction", "known_error": "Only two deep acceptors' levels were checked, which were 0.06 and 0.13 eV deeper than measured."}, "notes": ["In such a compound of V, HSE06's gap may be too wide as well as too narrow, and the levels' depths err with it.", "The remaining notes are on the crystal's structure and ground state.", "r²SCAN puts Cu's and Ag's filled d levels too high, so such a compound's gap is typically 0.8 to 1.5 eV too narrow, and can close."], "caution": "Some of these results are doubtful; see the notes after them.", "structure": {"cell": {"a": 18.106, "b": 3.553, "c": 8.012, "beta": 104.64}, "sites": [["Ag", "2a", 0, 0, 0], ["Ag", "2a", 0.0988, 0, 0.7311], ["Ag", "2a", 0.2973, 0, 0.9079], ["Ag", "2a", 0.5508, 0, 0.3697], ["V", "2a", 0.2294, 0, 0.4303], ["V", "2a", 0.4205, 0, 0.6383], ["V", "2a", 0.6772, 0, 0.0944], ["V", "2a", 0.8719, 0, 0.3021], ["O", "2a", 0.1428, 0, 0.4645], ["O", "2a", 0.2005, 0, 0.1529], ["O", "2a", 0.2894, 0, 0.6247], ["O", "2a", 0.3601, 0, 0.3651], ["O", "2a", 0.4279, 0, 0.8517], ["O", "2a", 0.5129, 0, 0.6302], ["O", "2a", 0.5852, 0, 0.104], ["O", "2a", 0.6712, 0, 0.8814], ["O", "2a", 0.7389, 0, 0.3607], ["O", "2a", 0.8126, 0, 0.1024], ["O", "2a", 0.8989, 0, 0.575], ["O", "2a", 0.9587, 0, 0.27]], "relaxed_in": "r²SCAN", "starting_structure": "a calculated one from the Materials Project"}, "values": {"host_band_gap_eV": 2.85, "stable_charges": null, "transition_levels": [{"charges": "+4/+3", "above_valence_band_eV": 0.2, "below_conduction_band_eV": 2.65}, {"charges": "+3/+1", "above_valence_band_eV": null, "below_conduction_band_eV": null}, {"charges": "+1/-2", "above_valence_band_eV": null, "below_conduction_band_eV": null}]}, "ground_state": {"method": "r²SCAN", "program": "our DFT code", "energy_above_hull_meV_per_atom": 0, "magnetic_order": "none"}, "notes_on_the_results": {"notes": ["Charges from +4 to −2 were calculated, in a supercell of 80 atoms whose images lie 10.5 Å apart. There, at one mean-value k-point, away from Γ, VASP relaxed 27 defect structures with PBEsol, and then, with r²SCAN, the best at each charge that the defect held. A relaxation stops, often at its first step in the second functional, once it is predicted to gain under 4 meV more in the first or 8 meV in the second, and that gain is counted. One that runs out of steps may have up to 50 meV left. The size correction (after Kumagai and Oba) uses a static permittivity of 11 to 22 by axis. Of three sites it is on the one that is lowest at a charge of −2, by 0.96 and 1.15 eV in PBEsol. Its other charges were started only there, and on another site its levels may differ. Of the twelve sites that O has, only three were calculated.", "VASP then ran HSE06 on seven of the defect's structures and on the perfect cell, with the atoms held. Those are the states that were stable in r²SCAN or might become so, and the hybrid hasn't tested any other charge. The valence-band top is the perfect cell's highest level, moved by r²SCAN's step from its k-point to the true top, and the gap of 2.9 eV is HSE06's by our DFT code.", "The study in r²SCAN has these doubts. The closed shell at a charge of 0 came out unstable beside a stable open one, from whose structure it wasn't started. So a lower form or spin of it may have been missed, and its energy and levels aren't settled. That charge may be the lowest in mid-gap, so the energy there isn't settled. The hybrid ran only on its structures, so a level beside a charge of 0 isn't settled here either.", "At a charge of +2 it was run only without spin, between two states that have spin. So a lower state there may have been missed, and the level that skips it isn't settled.", "As the Fermi level rises through the gap, the defect's charge seems to go from +4 to +3, then +1, then −2. (+4/+3) lies 0.20 eV above the valence-band top and 2.65 eV below the conduction-band bottom. (+3/+1) isn't settled, and came out 1.23 eV above the valence-band top and 1.62 eV below the conduction-band bottom. It takes more than one electron at once, but there the charge +2 lies 0.03 eV higher, so near that a negative U isn't shown. (+1/−2) isn't settled, and came out 2.46 eV above the valence-band top and 0.40 eV below the conduction-band bottom. It takes more than one electron at once (negative U), and there the charge 0 lies 0.14 eV higher and −1 lies 0.08 eV higher.", "Counting from the valence-band top, the study from r²SCAN's energies, in the same gap, has (+4/+3) at 0.53 eV; (+3/+2) at 1.27 eV; (+2/+1) at 1.39 eV; (+1/−1) at 2.10 eV; (−1/−2) at 2.37 eV. Not all of that study's levels are settled.", "At a charge of −2, it has 1 V at 1.75 Å and 3 Ag at 2.12 Å, where O had 1 V at 1.68 Å, and lies 0.3 Å off the site, and one Ag atom has moved 0.8 Å towards the defect's site. At a charge of +1, with one unpaired electron and 81% of the atoms' spin on one V, it has 1 O at 1.23 Å, where O had 1 V at 1.68 Å (of which 1 V is now 1.94 Å away), and lies 1.1 Å off the site, and one O atom has moved 0.9 Å off its site. At a charge of +3, with one unpaired electron and 79% of the atoms' spin on one V, it has 1 O at 1.21 Å, where O had 1 V at 1.68 Å (of which 1 V is now 2.68 Å away), and lies 0.6 Å off the site, and one O atom has moved 1.7 Å towards the defect's site. At a charge of +4, it has 1 O at 1.19 Å, where O had 1 V at 1.68 Å (of which 1 V is now 2.81 Å away), and lies 0.8 Å off the site, and one O atom has moved 1.4 Å towards the defect's site.", "At a charge of +3, HSE06 leaves a force of 1.9 eV/Å, net of any in the perfect cell, on an atom, so that state might gain up to some tenths of an eV by relaxing.", "That near the valence-band top, and at so high a charge, (+4/+3) may not lie in the gap at all, given the error of the correction for the cell's size.", "No charge more positive than +4 was calculated, though it may reach one, so a level may be missing. Only the nearest neighbours are listed, so longer bonds may be left out."]}, "run_times": {"this_property": ["Our DFT code, r²SCAN single point (20 atoms, 60 k-points): 25 s on 4 vCPUs (AMD EPYC).", "Our DFT code, HSE06 single point with band energies (20 atoms, 60 k-points, bands at 4 k-points): 3.6 min on 16 vCPUs (AMD EPYC).", "Our DFT code, r²SCAN single point with band energies (20 atoms, 96 k-points, bands at 4 k-points): 27 s on 4 vCPUs (AMD EPYC).", "Our DFT code, r²SCAN DFPT Γ-point phonons, permittivity and Born charges with their ground state (20 atoms, 80 k-points, further k-points of its own for the field's response): 7 s on one H100 GPU.", "pydefect, finite-size charge corrections, 34 runs: 2 to 3 s each on 4 vCPUs, summing to 81 s.", "Its runs, timed or not, include those on the perfect crystal, and the semilocal search for the defect's structures."]}}